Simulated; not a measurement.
{"formula": "Sr2Pd3In", "space_group": "P6_3/mmc", "property": "Bader charges", "method": {"name": "r²SCAN, with Bader's analysis of the density", "program": "our DFT code", "known_error": "In our tests on over 100 crystals, our DFT code's and VASP's mean charges of an element differed by 0.01 e in the median, and by about 0.3 e at most, in perchlorates, where our DFT code's match a calculation with all the electrons."}, "notes": ["A Bader charge is not an oxidation state: in a salt it's usually smaller, and in an alloy it also counts how the atoms share the space.", "Our own script averages the atoms' charges, and gives any maximum of the density on a bond between two like atoms of a non-metal or metalloid to those atoms.", "Electrons between the atoms, as in an electride, count as an atom's unless the density has a maximum there."], "caution": "The crystal's structure or ground state is in some doubt; see the notes after the results.", "structure": {"cell": {"a": 5.848, "c": 8.87}, "sites": [["Sr", "4f", "1/3", "2/3", 0.0653], ["Pd", "6h", 0.8297, 0.6594, 0.25], ["In", "2a", 0, 0, 0]], "relaxed_in": "r²SCAN", "starting_structure": "a calculated one from the Alexandria database"}, "values": {"mean_charges_e": {"Sr": 1.29, "Pd": -0.87, "In": 0.05}, "mean_basin_volumes_Å3": {"Sr": 18.6, "Pd": 24.0, "In": 22.2}}, "ground_state": {"method": "r²SCAN", "program": "our DFT code", "energy_above_hull_meV_per_atom": 45, "magnetic_order": "none"}, "notes_on_the_results": {"notes": ["The remaining notes are on the crystal's structure and ground state.", "Another structure of this formula, one from Alexandria in space group R-3m, lies 25 meV per atom below the crystal."]}, "run_times": {"this_property": ["Our DFT code, r²SCAN single point with Bader charges (12 atoms, 486 k-points): 67 s on 4 vCPUs (Intel Xeon)."]}}